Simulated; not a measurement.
{"formula": "AgAlSiSe4", "space_group": "I-4", "property": "point defect", "of": {"defect": "Se on Si's site"}, "method": {"name": "HSE06 supercell at one k-point, with the atoms held where r²SCAN+rVV10 left them after a search in PBEsol, and corrected for its size", "program": "VASP 6.6.1, with our DFT code for the band gap and the permittivities, and pydefect 0.10.1 for the correction"}, "notes": ["Charges from +2 to −4 were calculated, in a supercell of 56 atoms whose images lie 11.5 Å apart. There, at one mean-value k-point, away from Γ, VASP relaxed 26 defect structures with PBEsol, and then, with r²SCAN+rVV10, the best at each charge that the defect held. A relaxation stops, often at its first step in the second functional, once it is predicted to gain under 4 meV more in the first or 8 meV in the second, and that gain is counted. One that runs out of steps may have up to 50 meV left. The size correction (after Kumagai and Oba) uses a static permittivity of 8.5 to 8.7 by axis.", "VASP then ran HSE06 on six of the defect's structures and on the perfect cell, with the atoms held. Those are the states that were stable in r²SCAN or might become so, and the hybrid hasn't tested any other charge. The valence-band top is the perfect cell's highest level, moved by r²SCAN's step from its k-point to the true top, and the gap of 2.9 eV is HSE06's by our DFT code.", "Only the nearest neighbours are listed, so longer bonds may be left out.", "The remaining notes are on the crystal's structure and ground state.", "r²SCAN+rVV10 puts Cu's and Ag's filled d levels too high, so such a compound's gap is typically 0.6 to 1.1 eV too narrow, and can close."], "caution": "Some of these results are doubtful; see the notes after them.", "values": {"host_band_gap_eV": 2.94, "stable_charges": null, "transition_levels": [{"charges": "0/-1", "above_valence_band_eV": 1.63, "below_conduction_band_eV": 1.31}, {"charges": "-1/-2", "above_valence_band_eV": 2.08, "below_conduction_band_eV": 0.86}]}, "structure": {"cell": {"a": 5.766, "c": 10.184}, "sites": [["Ag", "2a", 0, 0, 0], ["Al", "2c", 0, 0.5, 0.25], ["Si", "2b", 0, 0, 0.5], ["Se", "8g", 0.2166, 0.2304, 0.6354]], "relaxed_in": "r²SCAN+rVV10", "starting_structure": "a guess, made by putting other elements into a structure that a learned potential had relaxed, and scaling its cell"}, "ground_state": {"method": "r²SCAN+rVV10", "program": "our DFT code", "energy_above_hull_meV_per_atom": 0, "magnetic_order": "none"}, "notes_on_the_results": {"notes": ["A carrier is widely spread in the hybrid. In so small a cell its exchange with itself and the size correction then make its level too deep, so that isn't settled.", "A charge of +2 isn't counted, since its last carriers are probably the band's own, which only so small a cell holds near the defect.", "As the Fermi level rises through the gap, the defect's charge seems to go from +2 to 0, then −1, then −2. (+2/0) isn't settled, and came out 0.26 eV above the valence-band top and 2.68 eV below the conduction-band bottom. It takes more than one electron at once, and there the charge +1 lies at most 0.26 eV higher (which is what a free hole adds to the charge of 0), so the size of any negative U isn't known. (0/−1) lies 1.63 eV above the valence-band top and 1.31 eV below the conduction-band bottom. (−1/−2) lies 2.08 eV above the valence-band top and 0.86 eV below the conduction-band bottom.", "Counting from the valence-band top, the study from r²SCAN+rVV10's energies, in the same gap, has (0/−1) at 1.64 eV; (−1/−2) at 2.13 eV; (−2/−3) at 2.88 eV.", "At a charge of +2, it has 4 Se at 2.41 to 2.61 Å, where Si had 4 Se at 2.29 Å. At a charge of 0, it has 4 Se at 2.51 to 2.57 Å, where Si had 4 Se at 2.29 Å. At a charge of −1, with one unpaired electron and 85% of the atoms' spin on two Se, it has 4 Se at 2.50 to 2.94 Å, where Si had 4 Se at 2.29 Å, and lies 0.6 Å off the site. At a charge of −2, it has 3 Se at 2.49 to 2.63 Å, where Si had 4 Se at 2.29 Å (of which 1 Se is now 3.27 Å away), and lies 0.9 Å off the site.", "At a charge of +2 a carrier has a wide orbital, which in so small a cell gains up to 0.10 eV too much by exchange with itself, so it may be bound that much less.", "That near the valence-band top, and at so high a charge, (+2/0) may not lie in the gap at all, given the error of the correction for the cell's size.", "HSE06 often makes so wide a gap too narrow, by a few tenths of an eV or, in the widest, by over 2 eV, so levels may lie further from one edge or both than is given, and one just inside the true gap may be missed."], "on_the_method": {"known_error": "This sort of defect wasn't checked systematically, but donors' levels deeper than 0.1 eV were 0.3 eV from measured ones on average, and anion vacancies' 0.5 eV."}}, "run_times": {"this_property": ["Our DFT code, r²SCAN single point, 2 runs (7 atoms): 13 s (245 k-points) and 14 s (4×4×4 k-mesh) on 4 vCPUs (AMD EPYC).", "Our DFT code, r²SCAN single point with band energies, 2 runs (7 atoms, 4×4×4 k-mesh): 12 s (bands at 19 k-points) and 20 s (bands at 63 k-points) on 4 vCPUs (AMD EPYC).", "Our DFT code, HSE06 single point with band energies (7 atoms, 4×4×4 k-mesh, bands at 4 k-points): 25 s on 16 vCPUs (AMD EPYC).", "Our DFT code, r²SCAN single point with band energies (7 atoms, 5×5×5 k-mesh, bands at 4 k-points): 6 s on 4 vCPUs (AMD EPYC).", "Our DFT code, r²SCAN DFPT Γ-point phonons, permittivity and Born charges with their ground state (7 atoms, 5×5×5 k-mesh, further k-points of its own for the field's response): 29 s on 16 vCPUs (Intel Xeon).", "pydefect, finite-size charge corrections, 32 runs: 2 to 3 s each on 4 vCPUs, summing to 70 s.", "Its runs, timed or not, include those on the perfect crystal, and the semilocal search for the defect's structures."]}}